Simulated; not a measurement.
{"formula": "SiS2", "space_group": "P2_1/c", "property": "vacancy", "of": {"defect": "S vacancy", "site": ["S", "4e", 0.2554, 0.1409, 0.2495], "charge": 0}, "method": {"name": "r²SCAN supercell, relaxed in a fixed cell", "program": "dft", "known_error": "In 25 pure metals the vacancy's energy was 0.3 eV from the measured one on average and up to 1.1 eV off, and five vacancies other than O's in compounds with a gap were 0.2 to 1.1 eV too low; no alloy or metallic compound was checked, and of magnetic compounds only two oxides, whose O vacancies were 0.3 and 0.9 eV too high."}, "notes": ["It is in a supercell of 72 atoms that repeats every 10.5 Å.", "In the compound the chemical potential of S is at most its element's, and wherever it is lower, the vacancy costs less by as much.", "Only the neutral defect was calculated, though in a crystal with a gap a charged one may cost less.", "An element's sites are numbered in the order in which the structure lists them.", "The remaining notes are on the crystal's structure and ground state.", "The gap in r²SCAN is typically 20 to 30% too narrow, by our tests."], "caution": "The crystal's structure or ground state is in some doubt; see the notes after the results.", "structure": {"cell": {"a": 7.39, "b": 7.52, "c": 15.081, "beta": 101.89}, "sites": [["Si", "4e", 0.0591, 0.1406, 0.3365], ["Si", "4e", 0.1966, 0.1294, 0.6645], ["Si", "4e", 0.3653, 0.1295, 0.0009], ["S", "4e", 0.0863, 0.611, 0.9036], ["S", "4e", 0.0894, 0.1276, 0.921], ["S", "4e", 0.2242, 0.6228, 0.2308], ["S", "4e", 0.2554, 0.1409, 0.2495], ["S", "4e", 0.4054, 0.1372, 0.5843], ["S", "4e", 0.4143, 0.6184, 0.5713]], "relaxed_in": "r²SCAN", "starting_structure": "a calculated one from the Materials Project"}, "values": {"formation_energy_with_its_atom_put_in_its_element_eV": 2.34, "the_same_with_no_atom_moved_eV": 3.42, "element_as": "orthorhombic S₈ (space group Fddd)", "change_of_net_moment_muB": 0.0}, "ground_state": {"method": "r²SCAN", "program": "dft", "energy_above_hull_meV_per_atom": 18, "magnetic_order": "none"}, "notes_on_the_results": {"notes": ["Of the sites that DFT relaxed, the cheapest is S4.", "Relaxing moves the nearest atoms: 2 Si by 0.22 Å inwards on average. The only distance that shortens by 0.4 Å or more, to under 3.6 Å, is Si–Si, from 3.44 to 2.50 Å. One further S atom moves by 0.7 Å.", "The crystal's gap in r²SCAN is 3.18 eV, and the vacancy leaves no level deep in it, and no free electrons or holes. Its filled levels lie in the valence band or near it, so any electrons that it frees lie that low, which doesn't rule out a deep donor.", "A learned potential (PET-OMat) gave DFT its first guesses, and found no other low minimum by pushing the atoms around this vacancy. From the undistorted crystal, DFT reached the same energy. Also relaxed: S2, 0.09 eV higher (its largest move is S's 0.62 Å and its shortest new contact is Si–Si at 2.55 Å); S5, 0.17 eV higher (its largest move is S's 0.65 Å and its shortest new contact is Si–Si at 2.58 Å); S3, 0.24 eV higher (its largest move is S's 0.33 Å and its shortest new contact is Si–Si at 2.33 Å); S1, 0.26 eV higher; S6, 0.42 eV higher.", "The remaining notes are on the crystal's structure and ground state.", "The crystal lies 18 meV per atom above another structure of this formula, one built by analogy with a form of GeS₂, in space group P2_1/c too, whose strongest bonds, judged by their lengths, form layers.", "Another structure of this formula, a measured one (COD 1010272) in space group Ibam, whose strongest bonds, judged by their lengths, form chains, lies 16 meV per atom below the crystal."]}, "run_times": {"this_property": ["The learned potential PET-OMat, relaxations of a supercell with a vacancy (71 atoms, 6 defect positions): 2.2 min on 16 vCPUs (AMD EPYC).", "r²SCAN relaxation in a fixed cell, 11 runs (4 k-points): from 13 s (71 atoms, 4 steps) to 39 s (71 atoms, 11 steps) on 16 vCPUs (AMD EPYC), summing to 4.5 min.", "r²SCAN single point, 29 runs: from 10 s (36 atoms, 24 k-points) to 29 s (71 atoms, 4 k-points, spin-polarised) on 16 vCPUs (AMD EPYC), summing to 9.9 min.", "r²SCAN single point (36 atoms, 8 k-points): 14 s on 4 vCPUs (AMD EPYC).", "Together these used 4.5 vCPU-hours.", "Its runs, timed or not, include those on the perfect crystal, but not any shared ones behind its element's energy."]}}